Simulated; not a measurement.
{"formula": "HoIrGe2", "space_group": "Immm", "property": "phonon spectrum", "method": {"name": "harmonic phonons by finite displacements in r²SCAN", "program": "Our DFT code for the forces and phonopy 4.13 for the interpolation, with our own scripts for the force constants and sums", "known_error": "In our tests on crystals that r²SCAN makes metals without moments, the entropy at 298 K was typically 2% from the measured one and at worst 13% too low (13 crystals), the highest optical frequency at Γ, without any longitudinal shift, typically 4% and at worst 14% (14), and the zone's boundary wasn't tested."}, "notes": ["The force constants are from frozen waves at 5 distinct wavevectors, on a superlattice that is at least 8 Å across.", "The electrons are smeared by 0.15 eV, which weakens any anomaly that comes from the Fermi surface.", "On a superlattice under 10 Å across the displacements may be off by 5% or more, since it has few of the long waves on which they rest.", "The sums over the modes are given whether or not the crystal survives to each temperature, and leave out anharmonicity, thermal expansion and the electrons' part.", "The sums also lack the part of the 4f electrons that are held in the core.", "The k-points can move a metal's low modes far: in our tests a denser mesh raised one by half in one metal, and made a large imaginary one real in another.", "An instability that the Fermi surface causes between the calculated wavevectors could be missed, as could a weak one to a uniform strain.", "The Debye temperature is that of a Debye spectrum with the same mean frequency, and can lie far from the usual one, which rests on the sound waves.", "The dispersion's lines are in the reciprocal axes of the conventional cell, and run from Γ up to the wave that doubles the primitive cell. A point with * is interpolated, which is least sure for the lowest branches, and can make a real mode imaginary. On a superlattice under 10 Å across, a low mode with * can be off by half or more, as one was in our test of HfVGe.", "Wavevectors q are in the reciprocal axes of the conventional cell.", "Our tests of these vibrations against measurement had no crystal with a partly filled 4f shell in the core.", "The values leave out spin–orbit coupling.", "The remaining notes are on the crystal's structure and ground state.", "Ho is calculated as trivalent, with its 4f electrons held in the core, so their moment and levels are left out. Its PAW file is pslibrary's, regenerated with an added f projector that was set by agreement with VASP.", "The ground state's values with spin–orbit coupling are our DFT code's without it, plus the changes that VASP finds in r²SCAN, since our DFT code can't add it with our PAW files that hold 4f electrons in the core."], "values": {"has_imaginary_modes": false, "highest_frequency_cm-1": 270, "optical_frequencies_at_gamma_cm-1": [64, 67, 75, 76, 79, 80, 80, 82, 86, 86, 89, 92, 92, 96, 98, 100, 107, 111, 114, 125, 126, 136, 144, 147, 152, 156, 159, 171, 174, 174, 187, 190, 216, 224, 229, 234, 235, 240, 247, 251, 253, 253, 261, 263, 269], "frequencies_at_zone_boundary_cm-1": {"q = (0, 0, 1)": [30, 45, 51, 60, 66, 72, 74, 76, 78, 79, 85, 87, 88, 89, 93, 97, 98, 98, 102, 103, 104, 106, 115, 118, 127, 144, 151, 151, 152, 156, 171, 178, 188, 188, 194, 215, 224, 228, 232, 236, 241, 247, 249, 253, 253, 262, 264, 266], "q = (0, 1/2, 1/2)": [42, 46, 47, 56, 67, 73, 74, 74, 83, 85, 85, 85, 88, 89, 93, 94, 101, 103, 104, 104, 106, 116, 123, 123, 129, 130, 149, 152, 155, 156, 159, 172, 181, 188, 200, 201, 227, 231, 233, 243, 244, 246, 248, 253, 253, 262, 262, 265], "q = (1/2, 0, 1/2)": [61, 63, 71, 78, 80, 80, 82, 83, 85, 86, 88, 88, 89, 94, 95, 97, 100, 100, 107, 111, 118, 122, 130, 131, 135, 139, 141, 147, 149, 152, 152, 171, 171, 187, 205, 206, 220, 232, 235, 237, 238, 238, 240, 256, 260, 266, 268, 270], "q = (1/2, 1/2, 0)": [63, 76, 76, 77, 77, 79, 80, 81, 86, 86, 86, 86, 88, 93, 95, 103, 107, 112, 118, 118, 119, 119, 123, 126, 126, 135, 138, 142, 147, 152, 158, 167, 169, 188, 202, 204, 220, 232, 235, 238, 238, 240, 241, 259, 263, 266, 268, 270]}, "dispersion_cm-1": {"(ζ, 0, 0)": {"ζ = 0": [0, 0, 0, 64, 67, 75, 75, 79, 80, 80, 82, 86, 86, 89, 92, 92, 96, 99, 100, 107, 111, 114, 125, 126, 136, 144, 147, 152, 156, 159, 171, 174, 175, 187, 190, 216, 224, 229, 234, 235, 240, 247, 251, 253, 253, 261, 263, 269], "ζ = 1/2*": [58, 64, 70, 80, 80, 81, 81, 83, 83, 85, 88, 90, 91, 91, 94, 97, 99, 101, 107, 116, 116, 121, 130, 131, 133, 140, 141, 148, 149, 151, 153, 170, 172, 187, 205, 206, 221, 233, 235, 235, 238, 238, 240, 256, 260, 267, 268, 270], "ζ = 1": [30, 45, 51, 60, 66, 72, 74, 76, 78, 79, 85, 87, 88, 89, 93, 97, 98, 98, 102, 103, 104, 106, 115, 118, 127, 144, 151, 151, 152, 156, 171, 178, 188, 188, 194, 215, 224, 228, 232, 236, 241, 247, 249, 253, 253, 262, 264, 266]}, "(0, ζ, 0)": {"ζ = 0": [0, 0, 0, 64, 67, 75, 75, 79, 80, 80, 82, 86, 86, 89, 92, 92, 96, 99, 100, 107, 111, 114, 125, 126, 136, 144, 147, 152, 156, 159, 171, 174, 175, 187, 190, 216, 224, 229, 234, 235, 240, 247, 251, 253, 253, 261, 263, 269], "ζ = 1/2*": [42, 47, 48, 58, 64, 71, 71, 80, 81, 85, 85, 86, 90, 90, 92, 98, 98, 100, 105, 107, 107, 118, 121, 124, 126, 129, 149, 152, 156, 157, 157, 173, 181, 189, 200, 201, 227, 230, 233, 243, 244, 246, 248, 253, 253, 262, 262, 265], "ζ = 1": [30, 45, 51, 60, 66, 72, 74, 76, 78, 79, 85, 87, 88, 89, 93, 97, 98, 98, 102, 103, 104, 106, 115, 118, 127, 144, 151, 151, 152, 156, 171, 178, 188, 188, 194, 215, 224, 228, 232, 236, 241, 247, 249, 253, 253, 262, 264, 266]}, "(0, 0, ζ)": {"ζ = 0": [0, 0, 0, 64, 67, 75, 75, 79, 80, 80, 82, 86, 86, 89, 92, 92, 96, 99, 100, 107, 111, 114, 125, 126, 136, 144, 147, 152, 156, 159, 171, 174, 175, 187, 190, 216, 224, 229, 234, 235, 240, 247, 251, 253, 253, 261, 263, 269], "ζ = 1/2*": [18, 26, 43, 59, 67, 73, 73, 76, 76, 83, 85, 85, 85, 91, 91, 95, 99, 99, 100, 106, 108, 114, 119, 123, 131, 141, 149, 152, 156, 156, 171, 175, 182, 189, 191, 215, 224, 228, 233, 235, 240, 247, 250, 253, 253, 261, 263, 267], "ζ = 1": [30, 45, 51, 60, 66, 72, 74, 76, 78, 79, 85, 87, 88, 89, 93, 97, 98, 98, 102, 103, 104, 106, 115, 118, 127, 144, 151, 151, 152, 156, 171, 178, 188, 188, 194, 215, 224, 228, 232, 236, 241, 247, 249, 253, 253, 262, 264, 266]}}, "density_of_states": {"bin_width_cm-1": 20, "percent_of_modes": [0, 1, 3, 12, 18, 12, 9, 9, 5, 4, 3, 10, 8, 7]}, "mean_frequency_cm-1": 148, "mean_frequency_by_element_cm-1": {"Ho": 96, "Ir": 129, "Ge": 182}, "debye_temperature_of_the_mean_frequency_K": 283, "widest_gap_cm-1": 0, "zero_point_energy_meV_per_atom": 27.4, "vibrational_free_energy_meV_per_atom": {"50 K": 27, "100 K": 22, "200 K": 0, "298 K": -33, "600 K": -178, "1000 K": -429}, "vibrational_entropy_J_per_K_mol_atoms": {"50 K": 4.5, "100 K": 13.7, "200 K": 27.6, "298 K": 36.9, "600 K": 53.9, "1000 K": 66.5}, "isochoric_heat_capacity_J_per_K_mol_atoms": {"50 K": 9.0, "100 K": 17.2, "200 K": 22.4, "298 K": 23.7, "600 K": 24.6, "1000 K": 24.8}, "isochoric_specific_heat_at_298_K_J_per_g_K": 0.189, "mean_on_site_force_constant_N_per_m": {"Ho": 102, "Ir": 224, "Ge": 161}, "rms_displacement_along_one_axis_at_298_K_Å": {"Ho": 0.081, "Ir": 0.065, "Ge": 0.08}, "rms_displacement_along_one_axis_at_0_K_Å": {"Ho": 0.034, "Ir": 0.029, "Ge": 0.04}, "rms_displacement_by_axis_at_298_K_Å": {"Ho": {"a": 0.081, "b": 0.081, "c": 0.083}, "Ir": {"a": 0.068, "b": 0.059, "c": 0.069}, "Ge": {"a": 0.091, "b": 0.069, "c": 0.077}}}, "structure": {"cell": {"a": 4.235, "b": 8.815, "c": 16.038}, "sites": [["Ho", "4g", 0, 0.2393, 0], ["Ho", "4i", 0, 0, 0.2055], ["Ir", "8l", 0, 0.2488, 0.3551], ["Ge", "4i", 0, 0, 0.4228], ["Ge", "4j", 0.5, 0, 0.0765], ["Ge", "8l", 0, 0.3464, 0.2016]], "relaxed_in": "r²SCAN", "starting_structure": "a measured one from the Crystallography Open Database"}, "ground_state": {"method": "r²SCAN", "program": "our DFT code", "energy_above_hull_meV_per_atom": 0, "magnetic_order_without_4f_moments": "none"}, "notes_on_the_results": {"notes": ["The zone's boundary is listed only where a wave doubles the cell. The softest mode there has 46% of its kinetic energy on Ir, 32% on Ge and 21% on Ho, and moves the atoms mostly along a.", "The spectrum has no gap wider than 6 cm⁻¹."]}, "run_times": {"this_property": ["Our DFT code, r²SCAN single point (16 atoms, 192 k-points): 50 s on 4 vCPUs (AMD EPYC).", "Our DFT code, r²SCAN single point, 68 runs: from 34 s (16 atoms, 192 k-points) to 3.8 min (32 atoms, 96 k-points) on 16 vCPUs, summing to 2.6 h.", "phonopy, phonon spectrum and thermal properties from given force constants (16 atoms): 2 s on 4 vCPUs (AMD EPYC).", "phonopy, phonon density of states from given force constants (16 atoms): 2 s on 4 vCPUs (AMD EPYC).", "phonopy, phonon dispersion from given force constants (16 atoms): 1 s on 4 vCPUs (AMD EPYC).", "Together these used 41 vCPU-hours."]}}